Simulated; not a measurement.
{"formula": "SrAg3Ni4O12", "space_group": "Im-3", "property": "orbital make-up of the electronic states", "method": {"name": "r²SCAN+U (U = 2.4 eV on Ni), with Löwdin's projections of the states", "program": "our DFT code", "known_error": "In our tests on eleven compounds of Cr to Ni, VASP's U, which acts on other orbitals than our DFT code's, gave the d states 1 to 9 points more of the valence edge, in one made the lowest empty state another band's, and moved the d states' centre up by up to 0.4 eV and the anion's p down by up to 0.6 in the five where those were compared, while another choice of orbitals often changes a share by 10 to 60% of itself."}, "notes": ["Our DFT code projects the states on free atoms' orbitals, made orthogonal by Löwdin's method, and our own script averages over energy, so counts and shares are approximate.", "A shell's centre is the mean energy of the middle 80% of its filled states, over all its element's atoms, and its marks are the means around their 10% and 90% points. Its count includes its share of the bonds, so a formally empty shell has one too.", "What a shell has below the lowest energy that is counted, as in the 2s bands of N, O and F, is left out, so its count can be short.", "Energies are from the Fermi level, and states are counted down to −12 eV. A shell may have gaps between its marks, so its centre is a mean and needn't be a level. Weight in a distant band can pull a mark far out, and the centre too.", "The U lowers the filled states of the shell that it acts on and raises the empty ones, so these figures depend on its size.", "Densities of states are of both spins, and are converged to about 5%, except beside narrow peaks and in dips. Those at the Fermi level are averaged over about 0.1 eV, so beside a steep edge they take in its tail.", "The rest of the states lies in shells that aren't named, such as most elements' outer s, or in no orbital, as between the atoms. Most metals' empty p shells aren't projected on, so their neighbours' counts and shares take in part of that weight.", "The empty d shell of Sr is projected on for the shares, and not for the counts.", "The d shell of Sr is wide enough to take in part of the neighbours' states, so its weight at the Fermi level can be too high.", "The remaining notes are on the crystal's structure and ground state.", "r²SCAN+U can choose the wrong magnetic order, or give one to a crystal that really has none."], "caution": "The crystal's structure or ground state is in some doubt; see the notes after the results.", "structure": {"cell": {"a": 7.407}, "sites": [["Ag", "6b", 0, 0.5, 0.5], ["Sr", "2a", 0, 0, 0], ["Ni", "8c", 0.25, 0.25, 0.25], ["O", "24g", 0, 0.1856, 0.3025]], "relaxed_in": "r²SCAN+U (U = 2.4 eV on Ni)", "starting_structure": "a calculated one from the Open Quantum Materials Database"}, "values": {"filled_shells": {"Ag 4d": {"electrons_per_atom": 9.0, "centre_eV": -4.02, "lower_mark_eV": -6.2, "upper_mark_eV": -1.6}, "Ni 3d": {"electrons_per_atom": 8.0, "centre_eV": -3.65, "lower_mark_eV": -5.9, "upper_mark_eV": -1.4}, "O 2p": {"electrons_per_atom": 5.0, "centre_eV": -3.01, "lower_mark_eV": -6.1, "upper_mark_eV": -0.6}}, "states_at_the_fermi_level_per_eV_per_atom": 0.24, "mean_states_per_eV_per_atom_in_ranges_from_the_fermi_level": {"−1.5 to 0 eV": 0.83, "−0.3 to 0 eV": 0.37, "0 to 0.3 eV": 0.19, "0 to 1.5 eV": 0.21}, "shares_at_the_fermi_level_percent": {"O 2p": 72, "Ni 3d": 14, "Ag 4d": 11, "Sr 4d": 1, "the rest": 3}, "states_at_the_fermi_level_per_eV_per_atom_of_its_element": {"Ag 4d": 0.17, "Sr 4d": 0.03, "Ni 3d": 0.16, "O 2p": 0.28}}, "ground_state": {"method": "r²SCAN+U", "program": "our DFT code", "energy_above_hull_meV_per_atom": 54, "magnetic_order": "ferromagnetic"}, "notes_on_the_results": {"notes": ["Within 1.5 eV of the Fermi level the density of states, per eV and atom and averaged over about 0.1 eV, is highest (1.34) at −0.55 eV. It stays above half of that from −1.53 to −0.28 eV, which reaches beyond those 1.5 eV. Within 1.5 eV of the Fermi level it is lowest (0.12) at +0.75 eV.", "The remaining notes are on the crystal's structure and ground state.", "The electrons with a U may settle in several states, and this is the lowest that a search found in this cell.", "The crystal comes out as a metal with its U, which suits insulators: a U favours moments, and an order of charges or orbitals that would open a gap can be missed."]}, "run_times": {"this_property": ["Our DFT code, r²SCAN+U single point with density of states, 2 runs (20 atoms, 7×7×7 k-mesh, 13×13×13 k-mesh for the density of states, spin-polarised): 57 to 80 s each on 16 vCPUs (Intel Xeon).", "Of these, the runs added for the analysis of the shells (methods run: r²SCAN+U) used 15 vCPU-minutes.", "Of these, the runs added for the analysis of the Fermi level (methods run: r²SCAN+U) used 21 vCPU-minutes.", "A calculation may also rest on runs that weren't added for it."]}}